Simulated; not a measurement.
{"series": "Capture at the (0/-1) level of Ag_Si in silicon, alone and with a neighbouring defect", "what_changes": "the neighbour", "about": "These values are gathered from the members' own records, and the series may have further members that aren't given here. A pair of members is compared in the methods that have both. The methods disagree on it if two put it in opposite orders, each by more than any stated margin, and it's otherwise too close to tell if one is within that margin. Signs are counted likewise. A percentage is null where the mean size is within the margin. Agreement between methods doesn't show that they're right.", "quantities": [{"quantity": "the level above the valence band, in eV", "methods_and_checks": ["DFT, in supercells of 120 to 224 sites, with the screened hybrid HSE06, r²SCAN with 1/ε∞ of exact exchange (DD-r²SCAN), the middle-range hybrid HISS and plain r²SCAN. Each has its own band edges and its own curves, along the line between the two charges' minima. A small v is a vacancy. HSE06's levels passed their lab check, missing 55 measured ones, mostly in Si, Ge and GaN, by 0.13 eV on average (10% of the gap), while HISS's and r²SCAN's failed it. HSE06's differences within a host missed by 0.14 eV, nearly their own mean size, its only three in oxides were about 0.4 eV too shallow, and no gate oxide or silicon nitride was checked."], "members": [{"member": "Ag_Si", "note": "Its own record has further notes.", "HSE06": 0.66, "DD-r²SCAN": 0.66, "HISS": 0.84, "r²SCAN": 0.48}, {"member": "Ag_Si–H_i", "note": "Its own record has further notes.", "HSE06": 0.76, "DD-r²SCAN": 0.75, "HISS": 0.96, "r²SCAN": 0.56}], "agreement": {"margin": 0.03, "all methods": {"on_each_member's_sign": {"agree": 2, "disagree": 0}, "on_each_pair's_order": {"agree": 1, "disagree": 0}}, "DD-r²SCAN against HSE06": {"on_each_member's_sign": {"agree": 2, "disagree": 0}, "on_each_pair's_order": {"agree": 1, "disagree": 0}, "mean_difference": -0.005, "mean_absolute_difference_as_percent_of_the_mean_size": 0.7, "mean_absolute_difference_in_changes_between_members_as_percent_of_their_mean_size": 10.0}, "HISS against HSE06": {"on_each_member's_sign": {"agree": 2, "disagree": 0}, "on_each_pair's_order": {"agree": 1, "disagree": 0}, "mean_difference": 0.19, "mean_absolute_difference_as_percent_of_the_mean_size": 26.8, "mean_absolute_difference_in_changes_between_members_as_percent_of_their_mean_size": 20.0}, "r²SCAN against HSE06": {"on_each_member's_sign": {"agree": 2, "disagree": 0}, "on_each_pair's_order": {"agree": 1, "disagree": 0}, "mean_difference": -0.19, "mean_absolute_difference_as_percent_of_the_mean_size": 26.8, "mean_absolute_difference_in_changes_between_members_as_percent_of_their_mean_size": 20.0}}}, {"quantity": "the mean of the two charges' relaxation energies, in eV", "methods_and_checks": ["DFT, in supercells of 120 to 224 sites, with the screened hybrid HSE06, r²SCAN with 1/ε∞ of exact exchange (DD-r²SCAN), the middle-range hybrid HISS and plain r²SCAN. Each has its own band edges and its own curves, along the line between the two charges' minima. A small v is a vacancy. These missed their lab check: 20 in HSE06, mostly in GaN, were too large by 0.17 eV on average (53% of their mean), as an offset and not a factor, though changes within a host were good to 28%."], "members": [{"member": "Ag_Si", "note": "Its own record has further notes. In HSE06 and DD-r²SCAN Ag_Si(-1) changes its electronic state on the way to the conduction band, probably as its remaining hole hops to the carrier's atom.", "HSE06": 0.1, "DD-r²SCAN": 0.1, "HISS": 0.12, "r²SCAN": 0.06}, {"member": "Ag_Si–H_i", "note": "Its own record has further notes.", "HSE06": 0.14, "DD-r²SCAN": 0.13, "HISS": 0.16, "r²SCAN": 0.1}], "agreement": {"margin": 0.03, "all methods": {"on_each_member's_sign": {"agree": 2, "disagree": 0}, "on_each_pair's_order": {"agree": 0, "disagree": 0, "too_close_to_tell": 1}}, "DD-r²SCAN against HSE06": {"on_each_member's_sign": {"agree": 2, "disagree": 0}, "on_each_pair's_order": {"agree": 0, "disagree": 0, "too_close_to_tell": 1}, "mean_difference": -0.005, "mean_absolute_difference_as_percent_of_the_mean_size": 4.2, "mean_absolute_difference_in_changes_between_members_as_percent_of_their_mean_size": 25.0}, "HISS against HSE06": {"on_each_member's_sign": {"agree": 2, "disagree": 0}, "on_each_pair's_order": {"agree": 1, "disagree": 0}, "mean_difference": 0.02, "mean_absolute_difference_as_percent_of_the_mean_size": 16.7, "mean_absolute_difference_in_changes_between_members_as_percent_of_their_mean_size": 0.0}, "r²SCAN against HSE06": {"on_each_member's_sign": {"agree": 2, "disagree": 0}, "on_each_pair's_order": {"agree": 1, "disagree": 0}, "mean_difference": -0.04, "mean_absolute_difference_as_percent_of_the_mean_size": 33.3, "mean_absolute_difference_in_changes_between_members_as_percent_of_their_mean_size": 0.0}}}]}